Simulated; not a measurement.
{"formula": "Ra2AsCl", "space_group": "R-3m", "property": "relaxed structure and formation energy", "method": {"name": "r²SCAN+rVV10", "program": "dft", "known_error": "On compounds with a large volume per atom in our tests, it missed measured formation enthalpies by 0.06 eV per atom and volumes by 1.7% on average."}, "notes": ["A learned potential took the relaxation's first steps, and DFT finished it. No distortion of lower symmetry was looked for, except any that an order of spins or orbitals brings, so the crystal may be unstable against one.", "The values with spin–orbit coupling rest on a further run, with no atom moved. All the others leave it out.", "The hull is built from a list of measured and predicted phases of these elements, in the same method. Most of those were relaxed by a learned potential and then loosely by DFT, which in a few left the potential's cell as it was.", "The formation energy is relative to bcc Ra, grey As and Cl₂ molecules.", "Our list of phases has no other structure of this formula, so none was compared.", "Nearly all the compounds of Ra from which the hull is built are copies of like elements' compounds, so a missing competing phase is likelier than usual.", "Radium has no stable isotope, so this crystal is radioactive.", "The gap in r²SCAN+rVV10 is typically 20 to 30% too narrow, by our tests."], "structure": {"cell": {"a": 4.881, "c": 22.823}, "sites": [["Ra", "6c", 0, 0, 0.2557], ["As", "3a", 0, 0, 0], ["Cl", "3b", 0, 0, 0.5]], "relaxed_in": "r²SCAN+rVV10", "before_relaxation": {"source": "a guess, made by putting other elements into another crystal's structure, with its cell estimated from like compounds, by learned potentials and a fit to DFT's volumes", "space_group": "R-3m", "cell": {"a": 4.917, "c": 23.563}, "sites": [["Ra", "6c", 0, 0, 0.2555], ["As", "3a", 0, 0, 0], ["Cl", "3b", 0, 0, 0.5]]}}, "values": {"formation_energy_eV_per_atom": -1.897, "energy_above_hull_meV_per_atom": 0, "cohesive_energy_eV_per_atom": 3.83, "band_gap_eV": 1.35, "gap_is_direct": true, "least_direct_gap_eV": 1.35, "density_g_per_cm3": 5.95, "volume_Å3_per_atom": 39.24, "magnetic_order": "none", "formation_energy_with_spin_orbit_eV_per_atom": -1.897, "band_gap_with_spin_orbit_eV": 1.26, "least_direct_gap_with_spin_orbit_eV": 1.26, "dimensions_of_bonding": 3, "is_polar": false, "nearest_neighbours_Å": {"Ra–As": 3.33, "Ra–Cl": 3.47}, "neighbours": {"Ra": "3 As at 3.33 Å and 3 Cl at 3.47 Å [RaAs₃Cl₃ octahedron, angles 88 to 94°]", "As": "6 Ra at 3.33 Å", "Cl": "6 Ra at 3.47 Å"}, "lowest_mixture_of_other_formulas": [{"formula": "Ra8As5Cl", "space_group": "I-4", "share_of_atoms": 0.7, "formation_energy_eV_per_atom": -1.418, "structure_is_by_analogy": true}, {"formula": "RaCl2", "space_group": "Pnma", "share_of_atoms": 0.3, "formation_energy_eV_per_atom": -2.971, "structure_is_by_analogy": true}], "energy_above_that_mixture_meV_per_atom": -13}, "notes_on_the_results": {"notes": ["Through its 3 As and 3 Cl, Ra shares edges with 12 Ra, and corners with 6 Ra (Ra–As/Cl–Ra 180°).", "The relaxed crystal is itself among the listed phases, one built by analogy with a form of Ba₂PCl.", "No moments survive from a start with parallel spins.", "The band gap is direct, at the zone-boundary point k = (0, 0.5, 1). Here k is in the reciprocal axes of the conventional cell."]}, "run_times": {"relaxation_and_ground_state": ["The learned potential PET-MAD, first guess at the structure, which DFT may not use (4 atoms): 9 s on 4 vCPUs (AMD EPYC).", "r²SCAN+rVV10 single point, 2 runs (4 atoms): 8 s (49 k-points) and 18 s (64 k-points, spin-polarised) on 4 vCPUs (AMD EPYC).", "r²SCAN+rVV10 relaxation, 2 runs (4 atoms): 35 s (256 k-points, 5 steps) and 52 s (64 k-points, 7 steps) on 4 vCPUs (AMD EPYC).", "r²SCAN+rVV10 single point with band energies, 3 runs (4 atoms, 64 k-points): from 10 s (bands at 48 k-points) to 19 s (bands at 6 k-points) on 4 vCPUs, summing to 44 s.", "r²SCAN+rVV10+SOC single point with band energies (4 atoms, 49 k-points, bands at 8 k-points): 62 s on 4 vCPUs (Intel Xeon).", "Together these used 15 vCPU-minutes."]}}